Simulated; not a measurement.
{"formula": "SrYMg2Ni8", "space_group": "R3m", "property": "magnetocrystalline anisotropy and orbital moments", "method": {"name": "r²SCAN with spin–orbit coupling, in the projected form, by second variation, summed by tetrahedra, without the spins' canting", "program": "dft", "known_error": "On 20 ferromagnetic metals in our tests, given their measured structures and orders, it had the measured easy direction for 16 and the anisotropy constant within a factor of two for 10, but another order can reverse its sign. r²SCAN has no unique form for spins that can tilt. On 60 random magnets with small cells, in the DFT code but with smearing, older PAW data and coarser k-meshes, the spin–orbit part in its multicollinear form, which we trust less, differed from the projected form's by a median of 21%, and had the other sign for 6."}, "notes": ["The anisotropy is for 0 K, and includes the dipolar energy. We haven't tested the orbital moments against measurements.", "An element's sites are numbered as they come in the structure."], "caution": "Some of these results are doubtful; see the notes after them.", "structure": {"cell": {"a": 4.958, "c": 24.328}, "sites": [["Sr", "3a", 0, 0, 0], ["Y", "3a", 0, 0, 0.4993], ["Mg", "3a", 0, 0, 0.3752], ["Mg", "3a", 0, 0, 0.8744], ["Ni", "3a", 0, 0, 0.1875], ["Ni", "3a", 0, 0, 0.6881], ["Ni", "9b", 0.1631, 0.8369, 0.7725], ["Ni", "9b", 0.1666, 0.8334, 0.2679]], "relaxed_in": "r²SCAN", "starting_structure": "a calculated one, made by putting other elements into a structure from the Materials Project or the Crystallography Open Database and relaxing it with the learned potential PET-OMat"}, "values": {"anisotropy_constant_MJ_per_m3": -0.034, "anisotropy_energy_meV_per_magnetic_atom": -0.0045, "easy_plane_at_right_angles_to": "c", "direction_is_clear_of_the_k_point_error": false, "spin_magnetisation_T": 0.13, "orbital_moments_μB": {"spins along c": {"Ni1": 0.025, "Ni2": 0.025, "Ni3": 0.025, "Ni4": 0.031}, "spins along a": {"Ni1": 0.028, "Ni2": 0.029, "Ni3": 0.025, "Ni4": 0.028}}}, "ground_state": {"method": "r²SCAN", "program": "dft", "energy_above_hull_meV_per_atom": 67, "magnetic_order": "ferromagnetic", "kind_of_order_is_decided_in_this_method": false}, "notes_on_the_results": {"notes": ["Spin–orbit coupling is added to the collinear state by second variation. In r²SCAN the spin moments within atomic spheres are Y −0.06, Ni1 0.32, Ni2 0.28, Ni3 0.28, Ni4 0.32 μB.", "The spins come out lying in the plane at right angles to c. Along c they cost 0.0045 meV per magnetic atom more, so K = −0.0335 MJ/m³, to within about 0.0247 from the k-points and how they are summed. K is too near its error, so which direction is easier isn't settled.", "In meV per magnetic atom, the energy along a less that along c is made of +0.0001 from spin–orbit coupling in second variation with smearing, −0.0046 from removing the smearing and +0.0000 from the dipolar fields between the atoms (without a sample's shape). Half the change in each element's spin–orbit energy is Sr +0.0003, Y −0.0002, Mg +0.0000, Ni +0.0000. That splits what two elements cause together equally between them, and would add up to the first part if second order were exact. The shares leave out what removing the smearing adds, so they are at best a rough guide to which element causes the anisotropy.", "Orbital moments are means over a site's atoms, projected on orthogonalised (Löwdin) atomic orbitals, in second variation, and positive where parallel to the atom's spin.", "The anisotropy field 2|K|/M would be 0.66 T, but no field, magnetic hardness or energy product is given as a value, since K's sign isn't settled.", "The dipolar part is summed over the spin density of the run without spin–orbit coupling. It leaves out each atom's field on itself, taking an atom to be all the points that lie nearest to it.", "In its projected form, r²SCAN sees the spin density only along the direction that is being tested, so a tilt of the spins away from that direction has no exchange field. Symmetry lets the spins cant when they lie along some of these directions. The projected form leaves out the energy of that canting, which can exceed the whole anisotropy, and reverse its sign.", "The finest k-mesh has 6,912 points. The directions' energies are summed on it by tetrahedra, which have no smearing but converge more slowly with the k-mesh. The density, the spin and orbital moments and the elements' shares have a Gaussian smearing of 0.1 eV. The PAW data and the cutoff, of 528 eV, are the defaults of the DFT code.", "The remaining notes are on the crystal's structure and ground state.", "The magnetic order is undecided, since the lowest states are too close to rank with confidence. DFT often gives a metal weak moments that the real one lacks, so this one's may not be real."]}, "run_times": {"this_property": ["r²SCAN single point (12 atoms, 256 k-points, spin-polarised): 48 s on 4 vCPUs (Intel Xeon).", "NumPy and SciPy, dipolar sum over the spin density: 7 s on 4 vCPUs (Intel Xeon).", "r²SCAN single point with force-theorem magnetic anisotropy, continued from the converged state, 2 runs (12 atoms, 256 k-points, spin-polarised): 7.2 min (2,048-point k-mesh for the non-self-consistent bands) and 14 min (6,912-point k-mesh for the non-self-consistent bands) on 4 vCPUs (Intel Xeon).", "Together these used 88 vCPU-minutes."]}}